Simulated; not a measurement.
{"material": "amorphous Al₀.₈Si₀.₂O₁.₆ on SiGe₃", "family": "amorphous insulators on silicon, germanium and other cubic channels", "design": {"channel": "SiGe3", "host": "Al", "guest": "Si", "share": 0.2, "nitrogen": 0}, "what": "one cell of amorphous Al₀.₈Si₀.₂O₁.₆", "formula": "Al36O72Si9", "method": "Quenched from the melt with the learned potential PET-MAD, which also gave the vibrations, and relaxed with its cell in r²SCAN (our DFT code). The gap with vibrations is from one snapshot, so its difference from the gap at rest is noisy. A gap is at Γ. It passes over one filled level for every 20 anions, and up to as many empty ones that are spread over fewer than ten atoms. Our DFT code is version 0.2.0, and VASP is version 6.6.1, in our patched build r10. PET-MAD gives forces in two ways, as the gradient of its energy and by a quicker direct prediction, which needn't agree with it. This cell was quenched with the gradient, and the glasses in the method's own check against measurements with the direct forces. The optical permittivity is from r²SCAN in VASP.", "check_against_measurements": {"summary": "This method failed its check, against internal photoemission from one group on 12 channels and photoemission from seven groups on silicon. Between channels, a change in the insulator's conduction edge over the channel's valence edge was 0.68 eV off (root mean square), where 0.5 was allowed and predicting no change gives 0.70. A change of insulator was 0.69 eV off for electrons, against 0.64, and 0.87 for holes, against 0.92. Without silica, both were about twice as far off as predicting no change. Against internal photoemission, the conduction edges of insulators other than silica lay 0.5 eV too low on silicon, on average, and 0.5 eV too high on germanium. Barriers for holes were 0.7 eV too high on average, and Al₂O₃'s and HfO₂'s on silicon 0.9 to 2.3 eV too high. Nine of the alloy channels weren't compared, SiGe among them. The channel's gap, which the barrier for electrons subtracts, is unchecked, as are the density, the permittivity and the bonds.", "properties": {}}, "caveats": ["By our own rule, a cell is partly crystallised if its cations' strongest Bragg peak is over half a perfect crystal's. Glassy ones have 0.15 to 0.4 of it, and some lie between.", "The hybrid's gaps of these glasses can miss those of real films by about 2 eV either way. Silica's is 9.9 eV against a measured 8.9 (Afanas'ev and Stesmans, 2000)."], "quench_ps": 14.1, "partly_crystallised": false, "density_g_cm3": 2.522, "optical_permittivity_zz": 2.4, "gap_ev": {"r2scan": 4.199, "hse06": 5.312, "dielectric_dependent_pbe0": 7.732, "dielectric_dependent_pbe0_with_vibrations": 7.494}, "cations": {"Al": {"anions_around": 4.222, "median_bond_angstrom": 1.793}, "Si": {"anions_around": 4.0, "median_bond_angstrom": 1.63}}, "largest_force_left_ev_angstrom": 0.024, "structure_from_learned_potential": {"lattice_angstrom": [[11.652, 0.0, 0.0], [0.0, 11.652, 0.0], [0.0, 0.0, 11.652]], "sites_fractional": [["O", 0.2136, 0.9147, 0.8487], ["O", 0.846, 0.3936, 0.4569], ["O", 0.3089, 0.3666, 0.554], ["O", 0.2361, 0.1343, 0.5121], ["Al", 0.1856, 0.8845, 0.3194], ["Al", 0.7785, 0.0575, 0.5062], ["Al", 0.2697, 0.7887, 0.7975], ["Al", 0.5433, 0.6224, 0.4925], ["O", 0.2152, 0.2859, 0.3288], ["O", 0.928, 0.43, 0.8482], ["O", 0.7696, 0.7579, 0.2447], ["Al", 0.7646, 0.8136, 0.1106], ["Si", 0.351, 0.4904, 0.6099], ["O", 0.4234, 0.7743, 0.8213], ["Al", 0.8336, 0.3605, 0.1782], ["Al", 0.5306, 0.1923, 0.4377], ["Al", 0.3978, 0.6816, 0.9407], ["O", 0.1284, 0.4767, 0.3575], ["O", 0.0429, 0.8705, 0.2676], ["Al", 0.7661, 0.7746, 0.3867], ["O", 0.6303, 0.75, 0.4548], ["Al", 0.5217, 0.8921, 0.8239], ["O", 0.0734, 0.0302, 0.4084], ["Al", 0.5227, 0.8515, 0.4888], ["O", 0.4156, 0.1573, 0.3475], ["O", 0.8364, 0.6458, 0.4472], ["Al", 0.5144, 0.5041, 0.7917], ["Si", 0.3651, 0.8001, 0.1534], ["O", 0.4309, 0.6891, 0.0922], ["O", 0.4638, 0.5435, 0.9389], ["O", 0.3079, 0.4994, 0.1113], ["O", 0.4799, 0.0904, 0.1462], ["O", 0.7469, 0.7026, 0.0022], ["Al", 0.8963, 0.2613, 0.4889], ["O", 0.2255, 0.7734, 0.6577], ["O", 0.4047, 0.4726, 0.3714], ["O", 0.2546, 0.6668, 0.8915], ["O", 0.779, 0.7415, 0.6398], ["O", 0.9158, 0.8218, 0.0581], ["Al", 0.0014, 0.9224, 0.1292], ["Al", 0.4242, 0.0155, 0.2795], ["Al", 0.0195, 0.4393, 0.0042], ["O", 0.7906, 0.9958, 0.6558], ["Si", 0.2267, 0.9546, 0.9801], ["O", 0.467, 0.8869, 0.1911], ["O", 0.4641, 0.9515, 0.4068], ["O", 0.506, 0.9436, 0.9577], ["O", 0.4537, 0.0108, 0.7475], ["Al", 0.9035, 0.6825, 0.9957], ["O", 0.1131, 0.9766, 0.0502], ["Al", 0.8377, 0.3115, 0.9052], ["Al", 0.7934, 0.1358, 0.7244], ["Si", 0.5336, 0.437, 0.3279], ["O", 0.9565, 0.2863, 0.2631], ["O", 0.5402, 0.4641, 0.1918], ["O", 0.3171, 0.2822, 0.0682], ["O", 0.4863, 0.53, 0.6063], ["O", 0.631, 0.0909, 0.4954], ["Al", 0.2663, 0.1497, 0.36], ["Al", 0.2083, 0.5337, 0.8357], ["O", 0.8978, 0.3531, 0.0393], ["Al", 0.2814, 0.7196, 0.5231], ["O", 0.8096, 0.1919, 0.5886], ["Al", 0.8629, 0.1619, 0.2452], ["O", 0.5815, 0.9107, 0.6171], ["O", 0.8782, 0.6554, 0.842], ["O", 0.6221, 0.53, 0.3987], ["O", 0.9196, 0.0296, 0.2027], ["Al", 0.5496, 0.0705, 0.635], ["O", 0.7537, 0.2356, 0.1846], ["O", 0.636, 0.1536, 0.7468], ["O", 0.3007, 0.8503, 0.0396], ["Al", 0.7169, 0.8682, 0.6753], ["Al", 0.7887, 0.5058, 0.3828], ["O", 0.087, 0.9925, 0.6227], ["O", 0.1121, 0.3798, 0.1254], ["Al", 0.0878, 0.3596, 0.2763], ["O", 0.8987, 0.5529, 0.6461], ["O", 0.3062, 0.0724, 0.9672], ["O", 0.461, 0.1819, 0.5761], ["O", 0.1734, 0.4266, 0.938], ["O", 0.2881, 0.1938, 0.7469], ["Al", 0.107, 0.8489, 0.5874], ["Al", 0.3199, 0.2219, 0.6085], ["Si", 0.0982, 0.0952, 0.5306], ["Al", 0.3695, 0.1062, 0.8291], ["Al", 0.2607, 0.43, 0.4042], ["Al", 0.5578, 0.9688, 0.09], ["O", 0.0319, 0.2149, 0.5382], ["O", 0.5778, 0.3171, 0.3764], ["O", 0.8708, 0.1869, 0.8349], ["Si", 0.9485, 0.5475, 0.7754], ["Al", 0.7206, 0.691, 0.8502], ["O", 0.4822, 0.1898, 0.911], ["O", 0.8068, 0.4902, 0.2381], ["Al", 0.4047, 0.1679, 0.0441], ["O", 0.1911, 0.823, 0.4586], ["O", 0.6656, 0.8337, 0.8131], ["O", 0.5214, 0.3578, 0.7682], ["O", 0.6977, 0.9423, 0.1071], ["O", 0.277, 0.7801, 0.2542], ["Al", 0.4516, 0.5301, 0.0958], ["Si", 0.2379, 0.393, 0.0637], ["O", 0.9934, 0.7559, 0.5786], ["O", 0.6875, 0.3113, 0.9095], ["O", 0.4301, 0.7307, 0.5087], ["Si", 0.8838, 0.6739, 0.5791], ["O", 0.3309, 0.5009, 0.7477], ["O", 0.0008, 0.5817, 0.0297], ["Al", 0.9471, 0.9733, 0.3454], ["Si", 0.5856, 0.2573, 0.836], ["O", 0.8274, 0.9139, 0.4292], ["O", 0.0836, 0.5685, 0.7678], ["O", 0.6317, 0.5921, 0.7911], ["O", 0.269, 0.5697, 0.5294], ["O", 0.2655, 0.015, 0.284], ["O", 0.8615, 0.1254, 0.3942]]}, "structure_after_r2scan": {"lattice_angstrom": [[11.609, -0.047, -0.001], [-0.047, 11.267, 0.008], [-0.001, 0.008, 11.961]], "sites_fractional": [["O", 0.2036, 0.9093, 0.8552], ["O", 0.8359, 0.3953, 0.4571], ["O", 0.3121, 0.3668, 0.5516], ["O", 0.2368, 0.1312, 0.5186], ["Al", 0.188, 0.862, 0.3139], ["Al", 0.7902, 0.057, 0.5174], ["Al", 0.2665, 0.7878, 0.7945], ["Al", 0.5391, 0.6282, 0.4724], ["O", 0.2026, 0.2794, 0.3289], ["O", 0.9297, 0.4267, 0.8523], ["O", 0.7857, 0.7641, 0.2476], ["Al", 0.7705, 0.8161, 0.1158], ["Si", 0.3559, 0.4959, 0.6039], ["O", 0.4185, 0.773, 0.8275], ["Al", 0.8297, 0.3659, 0.1754], ["Al", 0.5254, 0.1625, 0.4326], ["Al", 0.3864, 0.6819, 0.9478], ["O", 0.134, 0.4837, 0.3523], ["O", 0.0444, 0.8735, 0.2721], ["Al", 0.777, 0.7777, 0.3859], ["O", 0.634, 0.7561, 0.4396], ["Al", 0.5219, 0.8897, 0.8361], ["O", 0.0839, 0.0614, 0.398], ["Al", 0.5338, 0.8676, 0.4715], ["O", 0.3941, 0.1603, 0.3491], ["O", 0.8368, 0.6423, 0.448], ["Al", 0.5032, 0.5009, 0.806], ["Si", 0.365, 0.7924, 0.1531], ["O", 0.4378, 0.6854, 0.092], ["O", 0.4481, 0.5341, 0.9442], ["O", 0.3001, 0.5058, 0.1134], ["O", 0.4787, 0.0956, 0.1449], ["O", 0.7513, 0.7065, 0.004], ["Al", 0.8989, 0.2696, 0.4978], ["O", 0.2297, 0.7887, 0.6539], ["O", 0.4018, 0.4669, 0.367], ["O", 0.2482, 0.6628, 0.8863], ["O", 0.7685, 0.7306, 0.6333], ["O", 0.9198, 0.8299, 0.0603], ["Al", 0.0037, 0.9299, 0.1367], ["Al", 0.4205, 0.0254, 0.273], ["Al", 0.018, 0.4403, 0.0021], ["O", 0.789, 0.9872, 0.6619], ["Si", 0.2263, 0.9505, 0.9818], ["O", 0.4616, 0.8862, 0.1953], ["O", 0.5111, 0.9874, 0.3865], ["O", 0.5112, 0.9332, 0.9691], ["O", 0.4627, 0.0097, 0.7565], ["Al", 0.9075, 0.6907, 0.9905], ["O", 0.1202, 0.9795, 0.0599], ["Al", 0.8371, 0.308, 0.9107], ["Al", 0.8005, 0.1287, 0.732], ["Si", 0.5285, 0.4219, 0.3248], ["O", 0.9514, 0.2972, 0.2594], ["O", 0.5326, 0.4474, 0.1904], ["O", 0.3173, 0.2847, 0.0633], ["O", 0.4869, 0.5432, 0.5878], ["O", 0.646, 0.0991, 0.5122], ["Al", 0.2439, 0.1347, 0.3631], ["Al", 0.2094, 0.5256, 0.8283], ["O", 0.8934, 0.3562, 0.0405], ["Al", 0.2851, 0.7295, 0.5231], ["O", 0.8328, 0.1881, 0.603], ["Al", 0.8578, 0.1696, 0.2561], ["O", 0.5769, 0.908, 0.6087], ["O", 0.8774, 0.6575, 0.841], ["O", 0.6172, 0.5253, 0.3878], ["O", 0.9226, 0.0379, 0.2113], ["Al", 0.5586, 0.071, 0.6406], ["O", 0.7483, 0.2377, 0.1899], ["O", 0.6428, 0.1547, 0.7499], ["O", 0.3004, 0.8399, 0.0387], ["Al", 0.7069, 0.8589, 0.6727], ["Al", 0.7806, 0.5056, 0.3774], ["O", 0.0651, 0.9957, 0.6049], ["O", 0.1087, 0.3796, 0.122], ["Al", 0.086, 0.3658, 0.2721], ["O", 0.8929, 0.5424, 0.6511], ["O", 0.3107, 0.0686, 0.9637], ["O", 0.4593, 0.1643, 0.5719], ["O", 0.1726, 0.424, 0.9366], ["O", 0.2935, 0.1956, 0.7443], ["Al", 0.1009, 0.8476, 0.5836], ["Al", 0.3253, 0.2193, 0.6075], ["Si", 0.0965, 0.1093, 0.5287], ["Al", 0.3726, 0.1085, 0.8287], ["Al", 0.2595, 0.4201, 0.4004], ["Al", 0.5586, 0.9678, 0.0973], ["O", 0.0409, 0.2374, 0.5387], ["O", 0.5715, 0.2986, 0.374], ["O", 0.8696, 0.1766, 0.8474], ["Si", 0.9479, 0.5452, 0.7755], ["Al", 0.7177, 0.6888, 0.8582], ["O", 0.4849, 0.1911, 0.9111], ["O", 0.8027, 0.4975, 0.2369], ["Al", 0.407, 0.1698, 0.0399], ["O", 0.1845, 0.8225, 0.4566], ["O", 0.6625, 0.8314, 0.8109], ["O", 0.5216, 0.3556, 0.7652], ["O", 0.6991, 0.9461, 0.1164], ["O", 0.276, 0.7586, 0.2481], ["Al", 0.4472, 0.5218, 0.098], ["Si", 0.2339, 0.3956, 0.0616], ["O", 0.9902, 0.7471, 0.5858], ["O", 0.6873, 0.3165, 0.9109], ["O", 0.4284, 0.7496, 0.4802], ["Si", 0.8777, 0.6645, 0.58], ["O", 0.3395, 0.5025, 0.7421], ["O", 0.0054, 0.5884, 0.0238], ["Al", 0.9566, 0.9841, 0.3493], ["Si", 0.5892, 0.2582, 0.836], ["O", 0.8423, 0.9162, 0.4351], ["O", 0.084, 0.5632, 0.7626], ["O", 0.6234, 0.5881, 0.8073], ["O", 0.2674, 0.578, 0.5352], ["O", 0.2672, 0.9961, 0.2872], ["O", 0.8662, 0.1335, 0.4027]]}, "run_times": ["r²SCAN and HSE06 on the channel's crystal in our DFT code (8 atoms): 227 s on 16 vCPUs (AMD EPYC).", "melt and quench of the insulator on the channel with PET-MAD, 10 runs (247 atoms): 513 to 1,923 s each on 16 vCPUs (AMD EPYC, Intel Xeon).", "r²SCAN relaxation of the stack in our DFT code, 10 runs (247 atoms): 156 to 688 s each on 16 vCPUs (AMD EPYC, Intel Xeon).", "melt, quench and vibrations of the glass with PET-MAD, on its energy's gradient, 6 runs (117 atoms): 5,749 to 5,872 s each on 4 vCPUs (AMD EPYC).", "r²SCAN relaxation of the glass in our DFT code, 6 runs (117 atoms): 71 to 146 s each on 16 vCPUs (AMD EPYC).", "levels of the glass in our DFT code, once with HSE06 and twice with dielectric-dependent PBE0, 6 runs (117 atoms): 137 to 496 s each on 16 vCPUs (AMD EPYC, Intel Xeon)."]}